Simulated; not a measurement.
{"material": "perovskite BaZrO₃ with 4 Sn for Zr in 8 formula units, with its cations in a quasi-random order, stress-free", "wanted": "its permittivity, soft modes and gap, as a capacitor's dielectric", "series": ["perovskite BaMO₃ with 4 Sn for M in 8 formula units, with its cations in a quasi-random order, stress-free: M changes", "perovskite BaZrO₃ with 4 M for Zr in 8 formula units, with its cations in a quasi-random order, stress-free: M changes", "perovskite AZrO₃ with 4 Sn for Zr in 8 formula units, with its cations in a quasi-random order, stress-free: A changes", "perovskite BaZrO₃ with n times 1 Sn for Zr, with its cations in a quasi-random order, stress-free: the share changes"], "method": "Plane-wave PAW DFT in VASP 6.6.1 (a patched build, r10), at 0 K and without spin, in a neutral periodic cell, Ba₈Zr₄Sn₄O₂₄. It has a cutoff of 600 eV, mostly the GW potentials, a correction for Pulay stress, and 8 k-points, moved a quarter of a step off Γ. Its cations' order is the one in that cell whose pair correlations are nearest to a random alloy's. The learned potential PET-MAD searched for distortions from 34 shaken starts, and PBEsol relaxed its lowest minimum. As the cell repeats, its added Sn atoms form an endless network of sites under 4 Å apart. Each functional relaxed the atoms and the lattice itself, and went on downhill wherever a vibration at Γ was unstable, alone or with a strain, whose stiffness was taken from the learned potential. So only distortions with this cell's period were tried. Force constants are by central differences: along all 117 directions in PBEsol, and along the soft and polar ones (19 in r²SCAN+rVV10 and 18 in the LDA) in the others, with PBEsol's between the rest. Optical permittivities and Born charges are by perturbation theory, which VASP doesn't have for meta-GGAs. So each permittivity that is labelled r²SCAN+rVV10 has that functional's structure and forces, but PBEsol's optical part and Born charges on that structure. For fields of 1 MV/cm, the atoms are relaxed at fixed strain under the field's forces on their zero-field Born charges, with the symmetry that the field leaves. Gaps are on a finer mesh through Γ. A hybrid's is for the r²SCAN+rVV10 structure, as PBEsol's gap there plus the hybrid's change from it on a coarse mesh. The dielectric-dependent hybrid is PBE0 with its share of exact exchange set to 1 over PBEsol's mean optical permittivity there.", "definitions": "Permittivities are relative and at fixed strain, for one domain with classical ions at 0 K, and have no part from moving walls, hopping defects or carriers. a, b and c are the conventional axes of the ideal perovskite structure, as this cell deforms them. Where it shears them, values along a, b and c are along the three perpendicular directions that lie nearest to them. A mean is a third of the trace. A numerical range is for every force constant being 0.1 eV/Å² stiffer or softer, and a permittivity is given as over a value where a direction that carries a dipole is too flat to resolve. The permittivity between two fields is the change in electric displacement over the change in field, each applied to the relaxed cell. An axis's soft mode is the lowest transverse vibration that gives at least a tenth of the ions' permittivity along it, or else the one that gives most. Where several give about a tenth, a slight change in the forces can change which that is. A negative frequency is an imaginary one. A polar distortion is one that allows a polarisation which the ions on their ideal sites wouldn't, and may be only a dopant's off-centring. Shifts are from the nearest ideal sites, less the anions' mean shift. Their polarisation has no part from the electrons, and includes that of the atoms that move around a dopant or vacancy, which isn't ferroelectricity. Space groups hold within 0.012 Å, and coordinations are Hoppe's effective ones. A cell's framework is the bonds of the cations on Zr's sites, up to 1.3 times each one's mean length. The cell counts as its phase while it keeps most of the ideal framework's bonds, gains few others, and keeps roughly its shape, so it may be tilted, distorted, or rebuilt around a dopant.", "known_errors": ["Against measurements, where the first method is judged by marks that were set beforehand. In these checks alone, a cell with any polar distortion counts as having a 1/ε of 0, since none of the measured crystals is ferroelectric.", "1/ε of zirconates, hafnates, scandates and like perovskites at room temperature, in r²SCAN+rVV10, PBEsol and the LDA: 22 values are off by a mean 10%, 13% and 11%, or with signs −2.5%, −8% and −2.3% (mark 20%). That passes.", "1/ε between undoped oxides or their axes, in r²SCAN+rVV10, PBEsol and the LDA: 20 changes are off by 23%, 24% and 26% of their mean size (mark 50%); the sign is right in 20, 20 and 20 of 20 (mark 80%). That passes. Scored again afterwards, with each polar cell's own permittivity: 20 changes are off by 24%, 26% and 26% of their mean size; the sign is right in 20, 19 and 20 of 20.", "1/ε with doping or alloying, in rutile, perovskites and MgO, where Al in rutile has only a sign, in r²SCAN+rVV10, PBEsol and the LDA: 7 changes are off by 132%, 122% and 136% of their mean size (mark 50%); the sign is right in 8, 5 and 7 of 10 (mark 80%). That misses. Scored again afterwards, with each polar cell's own permittivity: 7 changes are off by 62%, 72% and 63% of their mean size; the sign is right in 8, 6 and 7 of 10.", "The permittivity in a field has no check against measurements for such oxides.", "Undoped oxides' soft modes at room temperature, in r²SCAN+rVV10, PBEsol and the LDA: 11 values are off by a mean 17%, 27% and 15%, or with signs −14%, −27% and −9% (mark 15%). That misses.", "Undoped oxides' lattice constants at room temperature, in r²SCAN+rVV10, PBEsol and the LDA: 12 values are off by a mean 0.2%, 0.3% and 1.2%, or with signs −0.2%, −0.3% and −1.2% (mark 0.5%). That passes.", "Undoped oxides' optical permittivity, which for the first method is PBEsol's on its structure, in r²SCAN+rVV10, PBEsol and the LDA: 7 values are off by a mean 15%, 16% and 15%, or with signs 15%, 16% and 15% (mark 10%). That misses.", "Undoped oxides' gaps, mostly optical ones, in HSE06, the dielectric-dependent hybrid, r²SCAN+rVV10, PBEsol and the LDA: 18 values are off by a mean 8%, 6%, 29%, 42% and 40%, or with signs −2.6%, 3.0%, −29%, −42% and −40% (mark 10%); 11 changes are off by 38%, 20%, 38%, 48% and 43% of their mean size (mark 50%); the sign is right in 10, 11, 10, 9 and 10 of 11 (mark 80%). That passes.", "A ferroelectric cell's permittivity is that of one frozen domain. So a dopant or strain that makes it more polar can lower it here, and yet raise it at room temperature, by bringing the Curie point nearer. No such permittivity has a check against measurements.", "A finer k-mesh moved a soft mode's force constant by up to 0.1 eV/Å² in rutile, anatase and SrTiO₃, which is about 3% of a permittivity of 100, and 30% of one of 1,000. Equivalent axes can differ by as much. Four cases were repeated whole on finer meshes, which moved their gaps by under 1%.", "In the first 63 repeats in Quantum ESPRESSO, with other potentials, PBEsol's 1/ε differed by a median 3%. Soft crystals differed more: KTaO₃'s permittivity was about 330 here and 2,500 there, and BaO's 109 and 75.", "A doped cell is one arrangement, and not an average over them. So the arrangement, and the cell's shape, can decide the sign of a change, and of a trend with the share.", "The learned potential slightly favours polar forms. Of the first 135 cells that were searched again from another seed, two ended lower, by 1 and 4 meV per formula unit. "], "doubts": ["Some of these results are doubtful; see the notes after them."], "static_permittivity_along_a_b_c": {"r²SCAN+rVV10": [26.4, 26.4, 27.0], "PBEsol": [31.1, 31.4, 32.2]}, "mean_static_permittivity": {"r²SCAN+rVV10": 26.6, "PBEsol": 31.6}, "optical_permittivity_along_a_b_c": {"PBEsol on the r²SCAN+rVV10 structure": [4.77, 4.77, 4.78], "PBEsol": [4.77, 4.77, 4.77]}, "along c (the most polarisable axis in PBEsol)": {"static_permittivity's_numerical_range": {"r²SCAN+rVV10": [26.4, 27.5], "PBEsol": [31.3, 33.1]}, "permittivity_between_fields_of_±1_MV_per_cm": {"r²SCAN+rVV10": 26.8, "PBEsol": 32.4}, "polarisation_gained_in_each_field_uC_per_cm2": {"r²SCAN+rVV10": [2.28, 2.28], "PBEsol": [2.78, 2.78]}, "energy_stored_in_each_field_J_per_cm3": {"r²SCAN+rVV10": [1.13, 1.13], "PBEsol": [1.39, 1.39]}}, "soft_mode_along_a_b_c_per_cm": {"r²SCAN+rVV10": [125, 125, 124], "PBEsol": [113, 112, 112]}, "its_share_of_the_ions'_permittivity": {"r²SCAN+rVV10": [0.38, 0.38, 0.25], "PBEsol": [0.46, 0.46, 0.44]}, "the_cell's_lowest_and_highest_optical_vibration_per_cm": {"PBEsol": [8, 791]}, "gap_eV": {"r²SCAN+rVV10": 3.65, "PBEsol": 2.94, "HSE06": 4.65, "dielectric-dependent hybrid": 5.01}, "dielectric-dependent_hybrid's_share_of_exact_exchange": 0.21, "space_group": {"r²SCAN+rVV10": "P4_2/mmc", "PBEsol": "P2/m", "LDA": "P2/m"}, "a_b_c_A": {"r²SCAN+rVV10": [4.158, 4.158, 4.158], "PBEsol": [4.153, 4.149, 4.15]}, "angles_deg": {"r²SCAN+rVV10": [90.0, 90.0, 90.0], "PBEsol": [90.0, 90.0, 90.0]}, "volume_per_formula_unit_A3": {"r²SCAN+rVV10": 71.87, "PBEsol": 71.51}, "mean_polar_shift_of_Zr_along_a_b_c_A": {"r²SCAN+rVV10": [0.0, 0.0, 0.0], "PBEsol": [0.0, 0.0, 0.0]}, "mean_angle_at_the_anions_that_join_octahedra_deg": {"r²SCAN+rVV10": 180.0, "PBEsol": 177.0}, "saddles_that_it_left": {"PBEsol": ["P4_2/mmc, with a vibration of 33i per cm, for a gain of 0.17 meV per formula unit"]}, "what_explains_them_in_r²SCAN+rVV10": {"by_element": {"Ba": {"mean_bond_A": 2.94, "shortest_bond_A": 2.918, "coordination": 12.0, "largest_shift_A": 0.02, "mean_PBEsol_born_charge_along_a_b_c_e": [2.76, 2.76, 2.77]}, "Zr": {"mean_bond_A": 2.088, "shortest_bond_A": 2.074, "coordination": 6.0, "largest_shift_A": 0.0, "mean_PBEsol_born_charge_along_a_b_c_e": [5.9, 5.9, 5.92]}, "Sn": {"mean_bond_A": 2.069, "shortest_bond_A": 2.058, "coordination": 6.0, "largest_shift_A": 0.0, "mean_PBEsol_born_charge_along_a_b_c_e": [4.54, 4.54, 4.57]}, "O": {"largest_shift_A": 0.02, "mean_PBEsol_born_charge_along_a_b_c_e": [-2.66, -2.66, -2.67]}}, "framework's_bonds": {"ideal": 48, "lost": 0, "new": 0}, "valence_edge": {"over_the_mean_potential_at_the_oxygen_cores_eV": 121.81, "elements'_shares": {"O": 0.99}}, "conduction_edge": {"over_the_mean_potential_at_the_oxygen_cores_eV": 125.46, "elements'_shares": {"Sn": 0.44, "Zr": 0.14}}}, "changes": {"from": "perovskite BaZrO₃, stress-free", "1000 over the mean static permittivity": {"r²SCAN+rVV10": 17.0, "PBEsol": 13.7, "methods_agree_on_the_sign": "yes"}, "the permittivity between fields of ±1 MV/cm along the most polarisable axis": {"r²SCAN+rVV10": -21.6, "PBEsol": -23.8, "methods_agree_on_the_sign": "yes"}, "the gap, in eV": {"r²SCAN+rVV10": -0.09, "PBEsol": -0.31, "HSE06": -0.1, "dielectric-dependent hybrid": -0.06, "methods_agree_on_the_sign": "yes"}}, "r²SCAN+rVV10_structure": {"cell_A": [[8.315, 0.0, 0.0], [0.0, 8.315, 0.0], [0.0, 0.0, 8.316]], "fractional_positions": {"Ba": "0.9981 0.9981 0.0000; 0.9981 0.9981 0.5000; 0.9981 0.5019 0.0000; 0.9981 0.5019 0.5000; 0.5019 0.9981 0.0000; 0.5019 0.9981 0.5000; 0.5019 0.5019 0.0000; 0.5019 0.5019 0.5000", "Zr": "0.2500 0.2500 0.2500; 0.2500 0.2500 0.7500; 0.2500 0.7500 0.7500; 0.7500 0.2500 0.2500", "Sn": "0.2500 0.7500 0.2500; 0.7500 0.2500 0.7500; 0.7500 0.7500 0.2500; 0.7500 0.7500 0.7500", "O": "0.2500 0.2500 0.0000; 0.9994 0.2500 0.2500; 0.2500 0.9975 0.2500; 0.2500 0.2500 0.5000; 0.9975 0.2500 0.7500; 0.2500 0.9994 0.7500; 0.2500 0.7500 0.0018; 0.9991 0.7500 0.2500; 0.2500 0.5025 0.2500; 0.2500 0.7500 0.4982; 0.9975 0.7500 0.7500; 0.2500 0.5006 0.7500; 0.7500 0.2500 0.9982; 0.5006 0.2500 0.2500; 0.7500 0.9975 0.2500; 0.7500 0.2500 0.5018; 0.5025 0.2500 0.7500; 0.7500 0.9991 0.7500; 0.7500 0.7500 0.0000; 0.5009 0.7500 0.2500; 0.7500 0.5025 0.2500; 0.7500 0.7500 0.5000; 0.5025 0.7500 0.7500; 0.7500 0.5009 0.7500"}}, "notes_on_the_results": {"doubts": ["In PBEsol and the LDA a vibration is so flat that the space group, and the directions of any tilts or polarisation, aren't settled."]}, "run_times": ["a search with the learned potential PET-MAD, 3 runs (20 to 40 atoms): 70 to 124 s each on 16 vCPUs (AMD EPYC, Intel Xeon).", "PBEsol relaxation in VASP, 3 runs (40 atoms): 276 to 903 s each on 32 vCPUs (AMD EPYC).", "PBEsol forces on displaced atoms in VASP, 7 runs (40 atoms): 1,235 to 3,053 s each on 32 vCPUs (AMD EPYC, Intel Xeon).", "r²SCAN+rVV10 relaxation in VASP (40 atoms): 2,513 s on 32 vCPUs (AMD EPYC).", "PBEsol permittivity and Born charges by perturbation theory in VASP, 2 runs (40 atoms): 2,680 to 4,328 s each on 32 vCPUs (AMD EPYC).", "r²SCAN+rVV10 forces on displaced atoms in VASP, 3 runs (40 atoms): 838 to 1,475 s each on 32 vCPUs (AMD EPYC, Intel Xeon).", "r²SCAN+rVV10 relaxation under constant forces in VASP (40 atoms): 1,331 s on 32 vCPUs (AMD EPYC).", "r²SCAN+rVV10 levels on a fine mesh in VASP (40 atoms): 774 s on 32 vCPUs (Intel Xeon).", "PBEsol relaxation under constant forces in VASP (40 atoms): 605 s on 32 vCPUs (AMD EPYC).", "PBEsol levels on a fine mesh in VASP, 2 runs (40 atoms): 442 to 761 s each on 32 vCPUs (AMD EPYC, Intel Xeon).", "LDA relaxation in VASP (40 atoms): 824 s on 32 vCPUs (AMD EPYC).", "LDA forces on displaced atoms in VASP, 2 runs (40 atoms): 306 to 2,183 s each on 32 vCPUs (AMD EPYC).", "LDA permittivity and Born charges by perturbation theory in VASP (40 atoms): 3,898 s on 32 vCPUs (AMD EPYC).", "LDA relaxation under constant forces in VASP (40 atoms): 435 s on 32 vCPUs (AMD EPYC).", "LDA levels on a fine mesh in VASP (40 atoms): 634 s on 32 vCPUs (AMD EPYC).", "HSE06 single point in VASP, 3 runs (20 to 40 atoms): 317 to 902 s each on 32 vCPUs (AMD EPYC).", "dielectric-dependent hybrid single point in VASP (40 atoms): 1,025 s on 32 vCPUs (AMD EPYC).", "PBEsol relaxation in VASP, 7 runs (20 atoms): 140 to 1,376 s each on 16 vCPUs (AMD EPYC, Intel Xeon).", "PBEsol forces on displaced atoms in VASP, 3 runs (20 atoms): 578 to 1,087 s each on 16 vCPUs (AMD EPYC).", "r²SCAN+rVV10 relaxation in VASP, 3 runs (20 atoms): 866 to 1,662 s each on 16 vCPUs (AMD EPYC, Intel Xeon).", "PBEsol permittivity and Born charges by perturbation theory in VASP, 2 runs (20 atoms): 784 to 1,086 s each on 16 vCPUs (AMD EPYC).", "r²SCAN+rVV10 forces on displaced atoms in VASP, 4 runs (20 atoms): 717 to 1,218 s each on 16 vCPUs (AMD EPYC).", "LDA relaxation in VASP, 2 runs (20 atoms): 296 to 349 s each on 16 vCPUs (AMD EPYC).", "LDA forces on displaced atoms in VASP, 2 runs (20 atoms): 438 to 508 s each on 16 vCPUs (AMD EPYC).", "PBEsol levels on a fine mesh in VASP, 2 runs (20 atoms): 127 to 147 s each on 16 vCPUs (Intel Xeon)."]}